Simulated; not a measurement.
{"formula": "Li2Ga3VO8", "space_group": "P1", "property": "Bader charges", "method": {"name": "r²SCAN, with Bader's analysis of the density", "program": "our DFT code", "known_error": "In our tests on over 100 crystals, our DFT code's and VASP's mean charges of an element differed by 0.01 e in the median, and by about 0.3 e at most, in perchlorates, where our DFT code's match a calculation with all the electrons."}, "notes": ["Sites are numbered by element in the order of the structure's list, and are given only where an element's atoms differ by 0.05 e or more.", "A Bader charge is not an oxidation state: in a salt it's usually smaller, and in an alloy it also counts how the atoms share the space.", "Our own script averages the atoms' charges, and gives any maximum of the density on a bond between two like atoms of a non-metal or metalloid to those atoms.", "The remaining notes are on the crystal's structure and ground state.", "In a chromate or an alkali metal's vanadate, the gap in r²SCAN can be too wide, as four were by 15 to 23% in our tests."], "structure": {"cell": {"a": 5.118, "b": 5.422, "c": 6.513, "alpha": 89.78, "beta": 89.47, "gamma": 89.36}, "sites": [["Li", "1a", 0, 0, 0], ["Li", "1a", 0.4923, 0.6692, 0.4995], ["Ga", "1a", 0.0121, 0.4796, 0.733], ["Ga", "1a", 0.4759, 0.1427, 0.263], ["Ga", "1a", 0.9887, 0.9857, 0.5006], ["V", "1a", 0.4969, 0.6508, 0.9973], ["O", "1a", 0.0641, 0.1549, 0.7398], ["O", "1a", 0.121, 0.6694, 0.525], ["O", "1a", 0.1271, 0.1081, 0.2593], ["O", "1a", 0.1671, 0.6474, 0.9596], ["O", "1a", 0.5688, 0.4697, 0.2094], ["O", "1a", 0.6044, 0.943, 0.04], ["O", "1a", 0.6321, 0.9898, 0.4739], ["O", "1a", 0.6489, 0.545, 0.7788]], "relaxed_in": "r²SCAN", "starting_structure": "a calculated one from the Materials Project"}, "values": {"mean_charges_e": {"Li": 0.9, "Ga": 1.93, "V": 2.29, "O": -1.24}, "charges_of_unlike_sites_e": {"O1": -1.33, "O2": -1.34, "O3": -1.35, "O4": -1.12, "O5": -1.14, "O6": -1.12, "O7": -1.35, "O8": -1.14}, "mean_basin_volumes_Å3": {"Li": 3.3, "Ga": 9.1, "V": 7.5, "O": 17.4}}, "ground_state": {"method": "r²SCAN", "program": "our DFT code", "energy_above_hull_meV_per_atom": 110, "magnetic_order": "none"}, "run_times": {"this_property": ["Our DFT code, r²SCAN single point with Bader charges (14 atoms, 200 k-points): 9 s on 16 vCPUs (AMD EPYC)."]}}